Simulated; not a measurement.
{"formula": "Pt2AuSi4", "space_group": "R-3m", "property": "plasma frequency and Fermi velocity", "method": {"name": "r²SCAN", "program": "The DFT code and BoltzTraP2 26.3.1", "known_error": "In our tests on 28 metals, its plasma frequencies missed the measured ones by 13% in the median and were mostly too high, most of all in the magnets Fe and FeSn, at 1.7 and 2.6 times the measured."}, "notes": ["BoltzTraP2 interpolated the bands from 264 irreducible k-points. The sums over the Fermi surface are at 300 K, without spin–orbit coupling. The plasma frequency is Drude's, unscreened. All electrons are taken to have one mean free path λ, which isn't calculated. Correlations that make electrons heavier are left out."], "structure": {"cell": {"a": 3.946, "c": 25.863}, "sites": [["Pt", "6c", 0, 0, 0.1038], ["Au", "3a", 0, 0, 0], ["Si", "6c", 0, 0, 0.1977], ["Si", "6c", 0, 0, 0.3929]], "relaxed_in": "r²SCAN", "starting_structure": "a calculated one from the Alexandria database"}, "values": {"plasma_frequency_eV": 5.36, "rms_fermi_velocity_1e5_m_per_s": 8.88, "resistivity_times_mean_free_path_1e-16_ohm_m2": 15.6, "lowest_plasma_frequency_eV": 3.6, "highest_plasma_frequency_eV": 6.05, "resistivity_times_mean_free_path_along_best_axis_1e-16_ohm_m2": 12.5, "resistivity_times_mean_free_path_along_worst_axis_1e-16_ohm_m2": 30.5}, "ground_state": {"method": "r²SCAN", "program": "dft", "energy_above_hull_meV_per_atom": 51, "magnetic_order": "none"}, "notes_on_the_results": {"notes": ["The plasma frequency is 6.05 eV in the ab plane and 3.60 along c, with a root mean square of 5.36. On their own k-mesh, these sums have 0.23 states per eV and atom at the Fermi level.", "The resistivity times λ is 12.5 × 10⁻¹⁶ Ω m² in the ab plane and 30.5 along c, with a harmonic mean of 15.6."]}, "run_times": {"this_property": ["r²SCAN single point with band energies (7 atoms, 400 k-points, bands at 80 k-points): 15 s on 4 vCPUs (AMD EPYC).", "r²SCAN single point with band energies, 2 runs (7 atoms, 400 k-points): 5 s (bands at 264 k-points) and 10 s (bands at 320 k-points) on 16 vCPUs (AMD EPYC).", "BoltzTraP2, band interpolation and Boltzmann transport, 2 runs (7 atoms, 6 bands): 12 s (264 irreducible k-points) and 13 s (80 irreducible k-points) on 4 vCPUs (AMD EPYC).", "Together these used 6.7 vCPU-minutes."]}}